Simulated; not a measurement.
{"series": "Ga through openings in monolayer GaSe", "what_changes": "the opening", "about": "These values are gathered from the members' own records, and the series may have further members that aren't given here. A pair of members is compared in the methods that have both. The methods disagree on it if two put it in opposite orders, each by more than any stated margin, and it's otherwise too close to tell if one is within that margin. Signs are counted likewise. A percentage is null where the mean size is within the margin. Agreement between methods doesn't show that they're right.", "quantities": [{"quantity": "the barrier for one neutral atom to pass through, from where it lands on the upper face (0 where it falls into the opening; a low one can hide a deep trap, as it leaves out the energy to get away), in eV", "methods_and_checks": ["Plane-wave PAW DFT in our DFT code, on a neutral, free-standing sheet. r²SCAN+rVV10 (in TaS₂ and NbS₂, rev-vdW-DF2) relaxed the minima and paths, which the learned potential PET-MAD-S 1.6 proposed, and the other functionals are single points at its structures. The barriers are unchecked, as we found no measured one for a metal's passage through a known opening. Against related measurements, mostly on supported sheets or bulk crystals, r²SCAN+rVV10 missed two of our marks. Taking a top under the free atom's energy plus 0.3 eV as passable, it gave 4 of 5 reported outcomes (3 of them inferred with DFT's help), but not the only one that was blocked, Au at bilayer silica. For K on graphene it gave a binding 46% (0.46 eV) stronger, and a height just over 7% lower, than those on graphite, against marks of 25% and 7%. It met our marks on 6 bond lengths in graphene's holes (1.2% off on average; 4 are EXAFS fits of N-doped carbon powders) and on adatoms' sites and magnetism (5 of 6 right, but not Co's site). The search can miss a lower path or minimum. A second one, with other random starts and twice the effort, moved 5 of 58 random cases' barriers by over 0.1 eV: one down by 0.4 eV (53%), and four up by 8 to 14%. Another learned potential led DFT to a barrier over 0.1 eV lower in 2 of 27 (by 4 to 5%), and to such a deeper minimum in 1 of 28 (by 7% of its binding). Cells about twice as large moved 10 barriers by 0.05 eV on average (1.5% of their mean, but 45% of the smallest), and their binding energies by up to 7%, though the cases that depend most on the k-mesh weren't among them. In 4 cases VASP, on the same structures, differed by up to 0.02 eV in the barrier (at most 8%) and up to 0.13 eV in the binding energy (29% of that one)."], "members": [{"member": "no defect", "note": "The finer k-mesh moved r²SCAN+rVV10's binding energy from 0.90 to 0.78 eV, so it probably depends on the cell's size too.", "r²SCAN+rVV10": 1.47, "HSE06+rVV10": 1.52, "rev-vdW-DF2": 1.59, "RPBE": 1.6}, {"member": "one Se vacancy in the upper face", "note": "A trap lies on the path, out of which the atom has to climb about 2.6 eV in r²SCAN+rVV10, more than the barrier from above. The finer k-mesh moved r²SCAN+rVV10's binding energy from 2.32 to 2.67 eV, so it probably depends on the cell's size too. The finer k-mesh moved r²SCAN+rVV10's barrier from 2.15 to 2.40 eV, so it probably depends on the cell's size too.", "r²SCAN+rVV10": 2.4, "HSE06+rVV10": 2.4, "rev-vdW-DF2": 2.17, "RPBE": 2.24}], "agreement": {"margin": 0.1, "all methods": {"on_each_member's_sign": {"agree": 2, "disagree": 0}, "on_each_pair's_order": {"agree": 1, "disagree": 0}}, "HSE06+rVV10 against r²SCAN+rVV10": {"on_each_member's_sign": {"agree": 2, "disagree": 0}, "on_each_pair's_order": {"agree": 1, "disagree": 0}, "mean_difference": 0.025, "mean_absolute_difference_as_percent_of_the_mean_size": 1.3, "mean_absolute_difference_in_changes_between_members_as_percent_of_their_mean_size": 5.4}, "rev-vdW-DF2 against r²SCAN+rVV10": {"on_each_member's_sign": {"agree": 2, "disagree": 0}, "on_each_pair's_order": {"agree": 1, "disagree": 0}, "mean_difference": -0.055, "mean_absolute_difference_as_percent_of_the_mean_size": 9.0, "mean_absolute_difference_in_changes_between_members_as_percent_of_their_mean_size": 37.6}, "RPBE against r²SCAN+rVV10": {"on_each_member's_sign": {"agree": 2, "disagree": 0}, "on_each_pair's_order": {"agree": 1, "disagree": 0}, "mean_difference": -0.015, "mean_absolute_difference_as_percent_of_the_mean_size": 7.5, "mean_absolute_difference_in_changes_between_members_as_percent_of_their_mean_size": 31.2}}}, {"quantity": "the atom's binding energy in the deepest minimum that was found at the opening with the sheet's atoms in their places, from the free atom (positive where it binds), in eV", "methods_and_checks": ["Plane-wave PAW DFT in our DFT code, on a neutral, free-standing sheet. r²SCAN+rVV10 (in TaS₂ and NbS₂, rev-vdW-DF2) relaxed the minima and paths, which the learned potential PET-MAD-S 1.6 proposed, and the other functionals are single points at its structures. The barriers are unchecked, as we found no measured one for a metal's passage through a known opening. Against related measurements, mostly on supported sheets or bulk crystals, r²SCAN+rVV10 missed two of our marks. Taking a top under the free atom's energy plus 0.3 eV as passable, it gave 4 of 5 reported outcomes (3 of them inferred with DFT's help), but not the only one that was blocked, Au at bilayer silica. For K on graphene it gave a binding 46% (0.46 eV) stronger, and a height just over 7% lower, than those on graphite, against marks of 25% and 7%. It met our marks on 6 bond lengths in graphene's holes (1.2% off on average; 4 are EXAFS fits of N-doped carbon powders) and on adatoms' sites and magnetism (5 of 6 right, but not Co's site). The search can miss a lower path or minimum. A second one, with other random starts and twice the effort, moved 5 of 58 random cases' barriers by over 0.1 eV: one down by 0.4 eV (53%), and four up by 8 to 14%. Another learned potential led DFT to a barrier over 0.1 eV lower in 2 of 27 (by 4 to 5%), and to such a deeper minimum in 1 of 28 (by 7% of its binding). Cells about twice as large moved 10 barriers by 0.05 eV on average (1.5% of their mean, but 45% of the smallest), and their binding energies by up to 7%, though the cases that depend most on the k-mesh weren't among them. In 4 cases VASP, on the same structures, differed by up to 0.02 eV in the barrier (at most 8%) and up to 0.13 eV in the binding energy (29% of that one)."], "members": [{"member": "no defect", "note": "The finer k-mesh moved r²SCAN+rVV10's binding energy from 0.90 to 0.78 eV, so it probably depends on the cell's size too.", "r²SCAN+rVV10": 0.78, "HSE06+rVV10": 0.81, "rev-vdW-DF2": 0.95, "RPBE": 0.48}, {"member": "one Se vacancy in the upper face", "note": "The finer k-mesh moved r²SCAN+rVV10's binding energy from 2.32 to 2.67 eV, so it probably depends on the cell's size too. The finer k-mesh moved r²SCAN+rVV10's barrier from 2.15 to 2.40 eV, so it probably depends on the cell's size too.", "r²SCAN+rVV10": 2.67, "HSE06+rVV10": 2.56, "rev-vdW-DF2": 1.94, "RPBE": 1.31}], "agreement": {"margin": 0.1, "all methods": {"on_each_member's_sign": {"agree": 2, "disagree": 0}, "on_each_pair's_order": {"agree": 1, "disagree": 0}}, "HSE06+rVV10 against r²SCAN+rVV10": {"on_each_member's_sign": {"agree": 2, "disagree": 0}, "on_each_pair's_order": {"agree": 1, "disagree": 0}, "mean_difference": -0.04, "mean_absolute_difference_as_percent_of_the_mean_size": 4.1, "mean_absolute_difference_in_changes_between_members_as_percent_of_their_mean_size": 7.4}, "rev-vdW-DF2 against r²SCAN+rVV10": {"on_each_member's_sign": {"agree": 2, "disagree": 0}, "on_each_pair's_order": {"agree": 1, "disagree": 0}, "mean_difference": -0.28, "mean_absolute_difference_as_percent_of_the_mean_size": 26.1, "mean_absolute_difference_in_changes_between_members_as_percent_of_their_mean_size": 47.6}, "RPBE against r²SCAN+rVV10": {"on_each_member's_sign": {"agree": 2, "disagree": 0}, "on_each_pair's_order": {"agree": 1, "disagree": 0}, "mean_difference": -0.83, "mean_absolute_difference_as_percent_of_the_mean_size": 48.1, "mean_absolute_difference_in_changes_between_members_as_percent_of_their_mean_size": 56.1}}}]}